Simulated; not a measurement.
{"formula": "Ta2Mo2O11", "space_group": "R-3m", "property": "dielectric response", "method": {"name": "r²SCAN perturbation theory for the field, and r²SCAN+rVV10 finite displacements for the vibrations, at 0 K", "program": "dft", "known_error": "In our tests against measurements, in r²SCAN, electronic permittivities under 5, in transition metals' compounds, were typically 10% off (4 crystals)."}, "notes": ["The indices and the reflectance, at normal incidence, hold well below the gap and above the vibrations, and the polarisability is by Clausius and Mossotti's relation. A single permittivity is a mean over directions, and the single index and the reflectance follow from the mean electronic permittivity. The principal indices are listed lowest first, and the birefringence is their spread.", "Tensors have x along a and y in the plane of a and b, and a Born tensor is that of the atom at its site's listed position, with a row for each direction of the field. An element's sites are numbered in the structure's order.", "The listed frequencies are harmonic, at Γ and transverse, with each degenerate set given once, and a negative one is imaginary. Stability away from Γ wasn't calculated.", "The values leave out spin–orbit coupling.", "The remaining notes are on the crystal's structure and ground state.", "In a wide-gap oxide of Ti, V, Nb, Ta, Mo or W, the gap in r²SCAN+rVV10 is typically 0 to 15% below the measured edge of absorption, by our tests.", "With spin–orbit coupling a gap in r²SCAN+rVV10 is usually too narrow, so it needn't be nearer the real one than the gap without."], "caution": "Some of these results are doubtful; see the notes after them.", "values": {"static_permittivity": null, "electronic_permittivity": 4.2, "ionic_permittivity": null, "refractive_index": 2.05, "principal_refractive_indices": [1.951, 2.097, 2.097], "birefringence": 0.146, "reflectance_below_the_gap": 0.118, "electronic_polarisability_Å3_per_formula_unit": 28.2, "static_permittivity_tensor": null, "electronic_permittivity_tensor": [[4.4, 0, 0], [0, 4.4, 0], [0, 0, 3.81]], "born_charges_e": [{"site": "Ta", "mean": 8.69, "tensor": [[9.43, 0, 0], [0, 9.43, 0], [0, 0, 7.21]]}, {"site": "Mo", "mean": 4.88, "tensor": [[5.14, 0, 0], [0, 5.14, 0], [0, 0, 4.35]]}, {"site": "O1", "mean": -1.29, "tensor": [[-0.61, 0, 0], [0, -0.61, 0], [0, 0, -2.65]]}, {"site": "O2", "mean": -3.18, "tensor": [[-1.35, 0, 0], [0, -5.82, 2.55], [0, 2.12, -2.36]]}, {"site": "O3", "mean": -2.51, "tensor": [[-3.83, 1.68, 1.95], [1.68, -1.89, -1.13], [1.47, -0.85, -1.79]]}], "infrared_active_frequencies_cm-1": [-28, 136, 168, 196, 267, 311, 341, 381, 382, 631, 762, 837, 1007, 1061], "permittivity_that_each_adds": null, "other_optical_frequencies_cm-1": [48, 82, 131, 153, 174, 177, 239, 246, 321, 368, 380, 766, 970, 1021], "highest_polar_longitudinal_frequency_cm-1": 1061}, "structure": {"cell": {"a": 5.639, "c": 24.923}, "sites": [["Ta", "6c", 0, 0, 0.127], ["Mo", "6c", 0, 0, 0.3842], ["O", "6c", 0, 0, 0.3159], ["O", "9d", 0.5, 0, 0.5], ["O", "18h", 0.1615, 0.8385, 0.0751]], "relaxed_in": "r²SCAN+rVV10", "starting_structure": "a calculated one from the Materials Project"}, "ground_state": {"method": "r²SCAN+rVV10", "program": "dft", "energy_above_hull_meV_per_atom": 16, "magnetic_order": "none"}, "notes_on_the_results": {"notes": ["The static permittivity is too unsure to count as a result. A polar vibration, at 28i cm⁻¹, is too near zero to tell whether the crystal would distort, since for such a vibration a real frequency under 30 cm⁻¹ can't be told from an imaginary one. From the electrons and the real vibrations alone, the static permittivity would be 35.3 in the plane of a and b and 8.48 along c, with a mean of 26.4.", "The lowest optical vibration's kinetic energy is 86% O, and the highest one's 98% O.", "By site, the lowest vibration's kinetic energy is 46% O3 and 33% O2.", "The structure's symmetry forbids piezoelectricity."]}, "run_times": {"this_property": ["r²SCAN+rVV10 finite-difference Γ-point phonons with their ground state (15 atoms, 49 k-points): 5.0 min on 16 vCPUs (Intel Xeon).", "r²SCAN DFPT permittivity and Born charges with their ground state (15 atoms, 49 k-points, 64-point k-mesh for the field's response in a reduced basis): 1.9 min on 16 vCPUs (AMD EPYC).", "Together these used 1.8 vCPU-hours."]}}